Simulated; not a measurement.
{"formula": "TeSeO", "space_group": "P2_1/m", "property": "orbital make-up of the electronic states", "method": {"name": "r²SCAN+rVV10, with Löwdin's projections of the states", "program": "our DFT code", "known_error": "In our tests on 61 crystals, our DFT code and VASP agreed within 0.05 eV on a centre and 1 point on a share nine times in ten, but another choice of orbitals often changes a share by 10 to 60% of itself, and typically moves a centre by 0.1 eV, or by 0.3 for an early metal's d and 0.7 for a metal's p."}, "notes": ["Our DFT code projects the states on free atoms' orbitals, made orthogonal by Löwdin's method, and our own script averages over energy, so counts and shares are approximate.", "A shell's centre is the mean energy of the middle 80% of its filled states, over all its element's atoms, and its marks are the means around their 10% and 90% points. Its count includes its share of the bonds, so a formally empty shell has one too.", "What a shell has below the lowest energy that is counted, as in the 2s bands of N, O and F, is left out, so its count can be short.", "Energies are from the valence-band top, and states are counted down to −12 eV, or −17 for Te 5s. A shell may have gaps between its marks, so its centre is a mean and needn't be a level. Weight in a distant band can pull a mark far out, and the centre too.", "The shares of the highest filled and the lowest empty state are means over any states that are degenerate with them. Those within 0.3 eV can differ, since a flatter band nearby can outweigh that state.", "The rest of the states lies in shells that aren't named, such as most elements' outer s, or in no orbital, as between the atoms.", "These states are calculated without spin–orbit coupling, which would split Se 4p and Te 5p.", "The remaining notes are on the crystal's structure and ground state.", "The gap in r²SCAN+rVV10 is typically 20 to 30% too narrow, by our tests."], "structure": {"cell": {"a": 4.264, "b": 3.704, "c": 7.868, "beta": 96.28}, "sites": [["Te", "2e", 0.0633, 0.25, 0.3232], ["Se", "2e", 0.2778, 0.25, 0.8499], ["O", "2e", 0.7828, 0.25, 0.4998]], "relaxed_in": "r²SCAN+rVV10", "starting_structure": "a calculated one from the Alexandria database"}, "values": {"filled_shells": {"Te 5s": {"electrons_per_atom": 1.7, "centre_eV": -10.5, "lower_mark_eV": -14.0, "upper_mark_eV": -2.8}, "Te 5p": {"electrons_per_atom": 2.4, "centre_eV": -4.51, "lower_mark_eV": -6.7, "upper_mark_eV": -1.5}, "Se 4p": {"electrons_per_atom": 4.4, "centre_eV": -2.02, "lower_mark_eV": -5.2, "upper_mark_eV": -0.5}, "O 2p": {"electrons_per_atom": 4.9, "centre_eV": -3.89, "lower_mark_eV": -6.9, "upper_mark_eV": -1.5}}, "shares_within_0.3_eV_of_the_valence_band_top_percent": {"Se 4p": 74, "O 2p": 12, "Te 5s": 8, "Te 5p": 4, "the rest": 2}, "shares_within_0.3_eV_of_the_conduction_band_bottom_percent": {"Te 5p": 53, "Se 4p": 22, "O 2p": 6, "Te 5s": 2, "the rest": 17}, "shares_of_the_highest_filled_state_percent": {"Se 4p": 71, "O 2p": 12, "Te 5s": 10, "Te 5p": 5, "the rest": 2}, "shares_of_the_lowest_empty_state_percent": {"Te 5p": 54, "Se 4p": 20, "O 2p": 4, "Te 5s": 3, "the rest": 20}}, "ground_state": {"method": "r²SCAN+rVV10", "program": "our DFT code", "energy_above_hull_meV_per_atom": 82, "magnetic_order": "none"}, "run_times": {"this_property": ["Our DFT code, r²SCAN+rVV10 single point with density of states (6 atoms, 168 k-points, 1,365-point k-mesh for the density of states): 12 s on 16 vCPUs (AMD EPYC)."]}}